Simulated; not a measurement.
{"title": "Br* + H* → HBr(g), at two neighbouring atoms of a step's edge (Si–Br and Si–H) on otherwise H-covered 4H-SiC(000-1) with bilayer steps", "sort": "recombinative desorption", "process": "epitaxy on 4H-SiC from the vapour, or its doping, pretreatment or contamination", "equation": "Br* + H* → HBr(g)", "surface": "H-covered 4H-SiC(000-1) with bilayer steps: the face that ends in C, with a strip of the top bilayer, four zigzag chains wide, that runs along ⟨11-20⟩ and repeats every eight. The slab is two atomic layers thinner between the strips. The site is at the edge that ends in atoms with one dangling bond each. At the other edge, a top atom of Si is bonded to the lower terrace, and one of C bears two H. The terraces are far narrower than an off-axis wafer's, and only one of the polytype's two sorts of bilayer is on top. Each dangling bond bears H, except at the reacting site. The site is two neighbouring atoms of a step's edge (Si and Si), of which the first bears Br and the second H. In the equation, * marks a group on the surface.", "series": [{"series": "recombinative desorption, as the face changes (reaction: Br* + H* → HBr(g); crystal: 4H-SiC; cover of the other sites: H)", "what_changes": "the face", "here": "(000-1) with bilayer steps, at two neighbouring atoms of a step's edge (Si–Br and Si–H)"}, {"series": "recombinative desorption, as the reaction changes (crystal: 4H-SiC; face: (000-1) with bilayer steps; cover of the other sites: H; site: two neighbouring atoms of a step's edge)", "what_changes": "the reaction", "here": "Br* + H* → HBr(g), at two neighbouring atoms of a step's edge (Si–Br and Si–H)"}, {"series": "recombinative desorption, as the site changes (reaction: Br* + H* → HBr(g); crystal: 4H-SiC; face: (000-1) with bilayer steps; cover of the other sites: H)", "what_changes": "the site", "here": "at two neighbouring atoms of a step's edge (Si–Br and Si–H)"}], "method": {"slab": "The slab has 6 atomic layers, and was built at the bulk's r²SCAN+rVV10 lattice constants. Its lowest two layers are held, as is the underside's ending of H. The top's reconstruction and cover were chosen, and weren't tested against others. For this record DFT relaxed all but the 96 held atoms of the slab's 232 (Si₈₀C₈₀H₇₁Br), in a periodic cell of 12.30 by 21.30 Å at 90° (2.62 nm²) that is 22.5 Å high.", "dft": "Plane-wave PAW DFT in our DFT code, with a cutoff of 510 eV (around which the plane waves fade out), the single k-point (0.25, 0.25), Gaussian smearing of 0.02 eV and a dipole correction. Each gas is one molecule in a box, at the same cutoff. Structures were converged on r²SCAN+rVV10's own forces, to 0.03 eV/Å unless a doubt says otherwise, by our optimiser, in which a learned potential only chooses the next point. Each energy is then a single point with a search for lower electronic states, magnetic ones included. The values in HSE06-D3(BJ), rev-vdW-DF2, RPBE and ωB97M-V are such single points on r²SCAN+rVV10's structures, and not those methods' own minima or saddles. RPBE has no dispersion term, so can put a state that dispersion binds, as it does a large adsorbed molecule, far too high.", "search": "Paths were searched with the potential PET-MAD (PET-MAD-S 1.6, learned from r²SCAN without spin), with D3(BJ) added. From 1 choice of reacting atoms it relaxed 95 poses with the bonds half made, tried to climb from 2 of them to saddles, and drove the bonds from 10 other starts, and found 10 paths, repeats included. One of the lowest paths was then tried in DFT. Each saddle has a negative curvature in DFT, and was followed down on both sides. A lower path, or another reaction altogether, may exist.", "zero_point_terms": "They are harmonic, from the vibrations of 12 atoms at and around the reacting bonds, with all the others held. Each is for r²SCAN+rVV10's own states, and needn't suit a method whose value is between others."}, "known_errors": ["This sort of step missed our check against measurements. Against 6 measured barriers to the desorption of H₂ from Si, Ge and diamond, and of HCl and HBr from Ge, with zero-point terms added and the lowest of our mechanisms for each, r²SCAN+rVV10 was off by 0.33 eV on average (15% of their mean size), and too high in 4. On the same structures the error was 0.34 eV (15%) in HSE06-D3(BJ), 0.43 eV (19%) in rev-vdW-DF2, 0.49 eV (21%) in RPBE. Of 8 differences over 0.3 eV between those cases, r²SCAN+rVV10 had the right sign in 8, and was off by 0.63 eV (39%) on average. Most of the references rest on desorption peaks with an assumed prefactor, and are uncertain by about 15%. The largest misses, on diamond, are each for one mechanism. ", "In 94 random steps of this kind, a second search with two to four times the tries found a path more than 0.1 eV lower, or one with no barrier, in 6, where barriers averaged 1.0 eV. Six slower ones hadn't ended, and neither search can find a mechanism that wasn't among its routes.", "On our structures, mostly of non-metals, VASP's single points repeated 133 of r²SCAN+rVV10's barriers to 0.008 eV on average (1% of their mean size), and 159 reaction energies to 0.012 eV (1%). A finer k-mesh moved such values by under 0.01 eV on average (under 1%), and by 0.17 eV at most.", "Energies are electronic ones, extrapolated to no smearing, with no zero-point, thermal or entropy terms and no spin–orbit coupling. They hold for this slab and coverage, and the slab's size wasn't varied for this case."], "doubts": ["Some of these results are doubtful; see the notes after them."], "reacting_bonds": {"site_and_mechanism": "the two groups join and leave", "bonds_to_form": ["Br232–H231"], "bonds_to_break": ["Si18–H231"], "bonds_free_to_break_or_stay": ["Si19–Br232"]}, "outcome": "One saddle was found on the path. The path's largest rise is from the surface before the step to the products apart.", "values": [{"quantity": "barrier", "definition": "The energy of the saddle less that of the surface before the step.", "eV": {"r²SCAN+rVV10": 3.94, "HSE06-D3(BJ)": 4.11, "rev-vdW-DF2": 3.84, "RPBE": 3.45, "ωB97M-V": 4.42}, "agreement": "The slab's 4 methods with dispersion span 0.58 eV, or 15% of r²SCAN+rVV10's value.", "zero_point_term_to_add_eV": {"r²SCAN+rVV10": -0.11}}, {"quantity": "reverse barrier", "definition": "The energy of the saddle less that of the path's end.", "eV": {"r²SCAN+rVV10": 0.09, "HSE06-D3(BJ)": 0.08, "rev-vdW-DF2": 0.1, "RPBE": 0.04, "ωB97M-V": 0.03}, "agreement": "The slab's 4 methods with dispersion span 0.07 eV.", "zero_point_term_to_add_eV": {"r²SCAN+rVV10": -0.01}}, {"quantity": "largest rise", "definition": "Each method's own largest rise from one state to a later one, between the reactants and the products, among the states that it calculated. In r²SCAN+rVV10 it's from the surface before the step to the products apart.", "eV": {"r²SCAN+rVV10": 4.11, "HSE06-D3(BJ)": 4.35, "rev-vdW-DF2": 4.02, "RPBE": 3.45, "ωB97M-V": 4.6}, "agreement": "The slab's 4 methods with dispersion span 0.58 eV, or 14% of r²SCAN+rVV10's value.", "zero_point_term_to_add_eV": {"r²SCAN+rVV10": -0.12}}, {"quantity": "reaction energy", "definition": "The energy of the products apart less that of the surface before the step. It's negative where the step releases energy. The surface after is the lowest of 2 relaxed forms.", "eV": {"r²SCAN+rVV10": 4.11, "HSE06-D3(BJ)": 4.35, "rev-vdW-DF2": 4.02, "RPBE": 3.39, "ωB97M-V": 4.6}, "agreement": "The slab's 4 methods with dispersion agree on the sign, and span 0.58 eV, or 14% of r²SCAN+rVV10's value. RPBE, without dispersion, has the same sign as r²SCAN+rVV10.", "zero_point_term_to_add_eV": {"r²SCAN+rVV10": -0.12}}, {"quantity": "reaction energy before anything leaves", "definition": "The energy of the path's end less that of the surface before the step.", "eV": {"r²SCAN+rVV10": 3.86, "HSE06-D3(BJ)": 4.02, "rev-vdW-DF2": 3.74, "RPBE": 3.42, "ωB97M-V": 4.38}, "agreement": "The slab's 4 methods with dispersion agree on the sign, and span 0.64 eV, or 17% of r²SCAN+rVV10's value. RPBE, without dispersion, has the same sign as r²SCAN+rVV10.", "zero_point_term_to_add_eV": {"r²SCAN+rVV10": -0.1}}, {"quantity": "desorption energy of what leaves", "definition": "The energy of the products apart less that of the path's end. It includes the surface's relaxation afterwards, and no barrier to it was searched for.", "eV": {"r²SCAN+rVV10": 0.25, "HSE06-D3(BJ)": 0.33, "rev-vdW-DF2": 0.28, "RPBE": -0.03, "ωB97M-V": 0.22}, "agreement": "The slab's 4 methods with dispersion agree on the sign, and span 0.11 eV, or 44% of r²SCAN+rVV10's value.", "zero_point_term_to_add_eV": {"r²SCAN+rVV10": -0.02}}], "rate_constants": {"about": "log₁₀ of rates in s⁻¹ over one saddle at one site, by harmonic transition-state theory. Each takes its method's energies, and r²SCAN+rVV10's quantum vibrations of the atoms that the zero-point terms cover, with those under 50 cm⁻¹ raised to that. The spread is that of the methods with dispersion. It isn't the whole error, since tunnelling, other paths, anharmonic motion and the other atoms' entropy are left out. None is given where a barrier is too low for the theory, or from a molecule that the method binds by under 3kT. They haven't been checked against measurements, and aren't rates of growth or etching.", "tables": [{"of": "From the surface before the step over the saddle. The products lie above this saddle, so the whole step can be far slower.", "rates": [{"celsius": 1100, "log10_per_second": {"r²SCAN+rVV10": 1.0, "HSE06-D3(BJ)": 0.4, "rev-vdW-DF2": 1.4, "RPBE": 2.8, "ωB97M-V": -0.7}, "spread_in_decades": 2.1}, {"celsius": 1350, "log10_per_second": {"r²SCAN+rVV10": 3.2, "HSE06-D3(BJ)": 2.7, "rev-vdW-DF2": 3.5, "RPBE": 4.7, "ωB97M-V": 1.7}, "spread_in_decades": 1.8}, {"celsius": 1600, "log10_per_second": {"r²SCAN+rVV10": 4.8, "HSE06-D3(BJ)": 4.4, "rev-vdW-DF2": 5.1, "RPBE": 6.2, "ωB97M-V": 3.6}, "spread_in_decades": 1.5}]}]}, "notes": ["RPBE's values are less sure, since the program warned of the surface after the step (changed order)."], "states": {"about": "All of these are r²SCAN+rVV10's, unless a key names another method. An atom's number is its place in the cell, and a bonded neighbour is any atom within about 1.3 times the sum of the covalent radii, which at a saddle can be a mere contact. Energies count from the surface before the step, with any arriving gas far away. An imaginary wavenumber is from DFT's curvature along a direction that the optimiser's model gave, so its size is a lower limit. Stiff vibrations are the harmonic ones above 1300 cm⁻¹, of the atoms around the reacting bonds alone. Atoms' moments are Hirshfeld's. A slab's gap and edges are those of the whole thin slab at its k-points, surface states and underside included, so they aren't the material's own. Those points omit Γ, so they can overstate even the slab's gap, and serve only to compare states. Where a molecule has no bound empty level, its LUMO is a state of its box. The dipole is the whole cell's, and is positive where its positive end is on top.", "in_order": [{"state": "the surface before the step", "is": "a minimum", "energy_eV": 0.0, "lengths_Å": {"Br232–H231": 3.22, "Si18–H231": 1.49, "Si19–Br232": 2.3}, "stiff_vibrations_per_cm": [2166, 3009, 3017, 3018], "bonded_neighbours_Å": {"Si18": "H231 1.49, C1 1.87, C2 1.87, C46 1.88", "Si19": "C3 1.85, C2 1.85, C47 1.88, Br232 2.30", "H231": "Si18 1.49", "Br232": "Si19 2.30"}, "bader_charges_e": {"Si18": 2.88, "Si19": 2.84, "H231": -0.71, "Br232": -0.73}, "gap_eV": {"r²SCAN+rVV10": 3.28, "HSE06-D3(BJ)": 3.89}, "band_edges_from_the_vacuum_eV": {"r²SCAN+rVV10": {"highest_filled": -4.66, "lowest_empty": -1.37}, "HSE06-D3(BJ)": {"highest_filled": -5.06, "lowest_empty": -1.17}}, "dipole_e_Å": 2.33}, {"state": "the path's start", "is": "a minimum", "energy_eV": 0.0, "lengths_Å": {"Br232–H231": 3.22, "Si18–H231": 1.49, "Si19–Br232": 2.3}}, {"state": "the saddle", "is": "a saddle", "energy_eV": 3.94, "lengths_Å": {"Br232–H231": 1.42, "Si18–H231": 4.05, "Si19–Br232": 4.03}, "angles_deg": {"Si18–H231–Br232": 84, "Si19–Br232–H231": 120}, "imaginary_wavenumber_per_cm": 156, "stiff_vibrations_per_cm": [2610, 3014, 3015, 3019], "bonded_neighbours_Å": {"Si18": "C2 1.87, C1 1.87, C46 1.88", "Si19": "C3 1.87, C2 1.87, C47 1.88", "H231": "Br232 1.42", "Br232": "H231 1.42"}, "bader_charges_e": {"Si18": 2.15, "Si19": 2.15, "H231": 0.13, "Br232": -0.14}, "moments_muB": {"cell": 0.0, "Si19": -0.55, "Si18": 0.55}, "gap_eV": {"r²SCAN+rVV10": 1.84, "HSE06-D3(BJ)": 2.27}, "dipole_e_Å": 2.48}, {"state": "the path's end", "is": "a minimum", "energy_eV": 3.86, "lengths_Å": {"Br232–H231": 1.45, "Si18–H231": 5.53, "Si19–Br232": 3.3}, "stiff_vibrations_per_cm": [2324, 3015, 3015, 3022], "bonded_neighbours_Å": {"Si18": "C1 1.87, C2 1.87, C46 1.88", "Si19": "C3 1.87, C2 1.87, C47 1.87", "H231": "Br232 1.45", "Br232": "H231 1.45"}, "bader_charges_e": {"Si18": 2.15, "Si19": 2.21, "H231": 0.08, "Br232": -0.17}, "moments_muB": {"cell": 0.0, "Si18": 0.57, "Si19": -0.47}, "gap_eV": {"r²SCAN+rVV10": 1.64, "HSE06-D3(BJ)": 2.06}, "dipole_e_Å": 2.48}, {"state": "the surface after the step", "is": "a minimum", "stiff_vibrations_per_cm": [3013, 3014, 3020], "bonded_neighbours_Å": {"Si18": "C1 1.87, C2 1.87, C46 1.88", "Si19": "C3 1.87, C2 1.87, C47 1.88"}, "bader_charges_e": {"Si18": 2.15, "Si19": 2.15}, "moments_muB": {"cell": 2.0, "Si19": 0.6, "Si18": 0.6, "C2": 0.11}, "gap_eV": {"r²SCAN+rVV10": 1.71, "HSE06-D3(BJ)": 2.13}, "band_edges_from_the_vacuum_eV": {"r²SCAN+rVV10": {"highest_filled": -3.64, "lowest_empty": -1.94}, "HSE06-D3(BJ)": {"highest_filled": -3.94, "lowest_empty": -1.81}}, "dipole_e_Å": 2.48}, {"state": "the leaving gas", "is": "a molecule of HBr", "lengths_Å": {"Br232–H231": 1.42}, "stiff_vibrations_per_cm": [2636], "bonded_neighbours_Å": {"H231": "Br232 1.42", "Br232": "H231 1.42"}, "bader_charges_e": {"H231": 0.13, "Br232": -0.13}, "homo_lumo_gap_eV": {"r²SCAN+rVV10": 6.8, "HSE06-D3(BJ)": 7.32}}]}, "structures": {"about": "Positions in Å of the reacting groups and the atoms that hold them, with the vacuum along +z. The slab is periodic in its plane, so two bonded atoms may be printed a cell apart. The minima and saddles are r²SCAN+rVV10's.", "the path's start": "C1 1.54 9.75 13.12; C2 4.60 9.75 13.13; C3 7.70 9.75 13.12; Si18 3.07 8.87 12.51; Si19 6.15 8.92 12.55; C46 3.07 8.87 10.63; C47 6.15 8.86 10.67; H231 3.05 7.47 13.04; Br232 6.15 6.94 13.73", "the saddle": "C1 1.53 9.73 13.13; C2 4.61 9.71 13.13; C3 7.70 9.73 13.13; Si18 3.06 8.86 12.50; Si19 6.16 8.86 12.50; C46 3.07 8.88 10.62; C47 6.15 8.88 10.62; H231 3.38 5.43 14.64; Br232 4.78 5.68 14.55", "the path's end": "C1 1.53 9.73 13.13; C2 4.61 9.71 13.13; C3 7.70 9.73 13.13; Si18 3.06 8.86 12.50; Si19 6.16 8.88 12.49; C46 3.07 8.88 10.62; C47 6.15 8.88 10.62; H231 5.97 5.06 15.29; Br232 6.04 6.16 14.34"}, "notes_on_the_results": {"doubts": ["The total spin changes between the path's end and the products apart. The crossing between the spin states wasn't calculated, and may lie higher or slow the step.", "At the saddle none of the step's own bonds is clearly forming or breaking: each is either well beyond a bond's length or little changed by the unstable mode, in which H231 moves most. So it's either a very loose saddle or that of another motion on the way, such as a group's turning. Values that rest on it are this path's, and a better path may lie lower.", "The single point of the surface after the step has a force of 0.11 eV/Å, where the run that made its structure had 0.02.", "The program warned of the electronic state or energy of the surface after the step (changed order)."]}, "run_times": ["relaxations with the learned potential PET-MAD and D3(BJ) (232 atoms): 67 s on 8 vCPUs (AMD EPYC).", "search for the step's paths with the learned potential PET-MAD and D3(BJ) (232 atoms): 2,740 s on 16 vCPUs (AMD EPYC).", "r²SCAN+rVV10 relaxation in our DFT code, with the learned potential PET-MAD choosing the steps, 4 runs (230 to 232 atoms): 110 to 424 s each on 16 vCPUs (AMD EPYC).", "r²SCAN+rVV10 single point in our DFT code, with a search for lower electronic states, 8 runs (230 to 232 atoms): 219 to 595 s each on 16 vCPUs (AMD EPYC, Intel Xeon).", "r²SCAN+rVV10 search for saddles and their ends in our DFT code, with the learned potential PET-MAD choosing the steps (232 atoms): 6,066 s on 16 vCPUs (Intel Xeon).", "r²SCAN+rVV10 relaxation of a molecule in our DFT code, with the learned potential PET-MAD choosing the steps (2 atoms): 22 s on 8 vCPUs (Intel Xeon).", "r²SCAN+rVV10 single point of a molecule in our DFT code, with a search for lower electronic states (2 atoms): 27 s on 8 vCPUs (AMD EPYC).", "rev-vdW-DF2 single point of a molecule in our DFT code, with a search for lower electronic states (2 atoms): 18 s on 8 vCPUs (AMD EPYC).", "RPBE single point of a molecule in our DFT code, with a search for lower electronic states (2 atoms): 9 s on 8 vCPUs (AMD EPYC).", "HSE06-D3(BJ) single point of a molecule in our DFT code, with a search for lower electronic states (2 atoms): 21 s on 8 vCPUs (AMD EPYC).", "ωB97M-V single point of a molecule in our DFT code, with a search for lower electronic states (2 atoms): 63 s on 8 vCPUs (AMD EPYC).", "rev-vdW-DF2 single point in our DFT code, with a search for lower electronic states (232 atoms): 198 s on 16 vCPUs (AMD EPYC).", "RPBE single point in our DFT code, with a search for lower electronic states (232 atoms): 101 s on 16 vCPUs (Intel Xeon).", "HSE06-D3(BJ) single point in our DFT code, with a search for lower electronic states (232 atoms): 27 s on one H200.", "ωB97M-V single point in our DFT code, with a search for lower electronic states (232 atoms): 81 s on one H200.", "rev-vdW-DF2 single points on 3 structures in our DFT code, with a search for lower electronic states (232 atoms): 838 s on 16 vCPUs (AMD EPYC).", "RPBE single points on 3 structures in our DFT code, with a search for lower electronic states (232 atoms): 530 s on 16 vCPUs (AMD EPYC).", "HSE06-D3(BJ) single points on 3 structures in our DFT code, with a search for lower electronic states (232 atoms): 89 s on one H200.", "ωB97M-V single points on 3 structures in our DFT code, with a search for lower electronic states (232 atoms): 300 s on one H200.", "r²SCAN+rVV10 force constants by finite differences in our DFT code, 4 runs (230 to 232 atoms): 1,223 to 4,775 s each on 16 vCPUs (AMD EPYC, Intel Xeon).", "r²SCAN+rVV10 force constants by finite differences in our DFT code (2 atoms): 32 s on 8 vCPUs (AMD EPYC)."]}